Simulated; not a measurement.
{"formula": "Zr12PdZn3", "space_group": "P4/mmm", "property": "orbital make-up of the electronic states", "method": {"name": "r²SCAN, with Löwdin's projections of the states", "program": "our DFT code", "known_error": "In our tests on 61 crystals, our DFT code and VASP agreed within 0.05 eV on a centre and 1 point on a share nine times in ten, but another choice of orbitals often changes a share by 10 to 60% of itself, and typically moves a centre by 0.1 eV, or by 0.3 for an early metal's d and 0.7 for a metal's p."}, "notes": ["Our DFT code projects the states on free atoms' orbitals, made orthogonal by Löwdin's method, and our own script averages over energy, so counts and shares are approximate.", "A shell's centre is the mean energy of the middle 80% of its filled states, over all its element's atoms, and its marks are the means around their 10% and 90% points. Its count includes its share of the bonds, so a formally empty shell has one too.", "In our tests against measurement (in arXiv:1505.05245 and arXiv:2007.11150), r²SCAN put the d states of Zn and Cd 1.6 to 3.2 eV too high.", "Energies are from the Fermi level, and states are counted down to −12 eV, or −17 for Zr 4d and Zn 3d. A shell may have gaps between its marks, so its centre is a mean and needn't be a level. Weight in a distant band can pull a mark far out, and the centre too.", "Densities of states are of both spins, and are converged to about 5%, except beside narrow peaks and in dips. Those at the Fermi level are averaged over about 0.1 eV, so beside a steep edge they take in its tail.", "The rest of the states lies in shells that aren't named, such as most elements' outer s, or in no orbital, as between the atoms. Most metals' empty p shells aren't projected on, so their neighbours' counts and shares take in part of that weight."], "values": {"filled_shells": {"Zr 4d": {"electrons_per_atom": 3.2, "centre_eV": -1.32, "lower_mark_eV": -3.4, "upper_mark_eV": -0.2}, "Pd 4d": {"electrons_per_atom": 9.2, "centre_eV": -3.21, "lower_mark_eV": -3.7, "upper_mark_eV": -1.7}, "Zn 3d": {"electrons_per_atom": 9.9, "centre_eV": -6.71, "lower_mark_eV": -6.8, "upper_mark_eV": -6.6}}, "states_at_the_fermi_level_per_eV_per_atom": 0.95, "mean_states_per_eV_per_atom_in_ranges_from_the_fermi_level": {"−1.5 to 0 eV": 1.21, "−0.3 to 0 eV": 1.31, "0 to 0.3 eV": 0.87, "0 to 1.5 eV": 0.94}, "shares_at_the_fermi_level_percent": {"Zr 4d": 83, "Pd 4d": 2, "the rest": 15}, "states_at_the_fermi_level_per_eV_per_atom_of_its_element": {"Zr 4d": 1.05, "Pd 4d": 0.33, "Zn 3d": 0.018}}, "structure": {"cell": {"a": 4.324, "c": 17.497}, "sites": [["Zr", "1a", 0, 0, 0], ["Zr", "1b", 0, 0, 0.5], ["Zr", "2g", 0, 0, 0.2501], ["Zr", "4i", 0, 0.5, 0.1271], ["Zr", "4i", 0, 0.5, 0.3758], ["Pd", "1c", 0.5, 0.5, 0], ["Zn", "1d", 0.5, 0.5, 0.5], ["Zn", "2h", 0.5, 0.5, 0.2509]], "relaxed_in": "r²SCAN", "starting_structure": "a calculated one from the Alexandria database"}, "ground_state": {"method": "r²SCAN", "program": "our DFT code", "energy_above_hull_meV_per_atom": 82, "magnetic_order": "none"}, "notes_on_the_results": {"notes": ["Within 1.5 eV of the Fermi level the density of states, per eV and atom and averaged over about 0.1 eV, is highest (1.51) at −0.15 eV. It stays above half of that from −1.68 to +0.38 eV, which reaches beyond those 1.5 eV. Within 1.5 eV of the Fermi level it is lowest (0.60) at +0.50 eV."]}, "run_times": {"this_property": ["Our DFT code, r²SCAN single point with density of states (16 atoms, 192 k-points, 900-point k-mesh for the density of states): 50 s on 16 vCPUs (Intel Xeon)."]}}